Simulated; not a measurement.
{"formula": "Sc8NiCu2", "space_group": "C2/m", "property": "magnetic ground state among collinear orders", "method": {"name": "r²SCAN", "program": "dft", "known_error": "On metals of V to Ni other than oxides and halides in our tests, it told rightly whether a magnet has a net moment or is an antiferromagnet in 82 of 96, made strong magnets' net moments 14% too large on average, and gave moments to 13 of 22 that have no magnetic order. Its competing phases and elements may have used one too. Put on one zero, their energies agreed within 0.13 meV per atom in nine of ten, but about one magnetic run in fifty ended in another state."}, "notes": ["The moments are spins alone, and a site's is that within a sphere whose radius is about 0.4 of its atom's shortest bond.", "A label such as Sc1 counts that element's sites, in the structure's order.", "The polarisation is averaged over about 0.1 eV.", "Moments that are too large can reverse the polarisation's sign, as they do in iron.", "In our tests r²SCAN made most magnetic metals' net moments too large, a few by over half. A weak moment can be several times too large, and even a large one may not be real."], "caution": "Some of these results are doubtful; see the notes after them.", "values": {"magnetic_order": "ferromagnetic", "kind_of_order_is_decided_in_this_method": false, "net_moment_μB_per_formula_unit": 1.78, "magnetisation_T": 0.094, "site_moments_μB": {"Sc1": 0.21, "Sc3": 0.07, "Sc4": 0.08, "Ni": 0.49}, "spin_polarisation_at_fermi_level_percent": 47, "list_of_orders": [{"order": "parallel spins", "energy_meV_per_magnetic_atom": 0}, {"order": "spins opposed in none of the Sc1–Sc1 pairs at 4.72 Å, none of the Ni–Ni pairs at 4.72 Å, 2/3 of the Sc1–Sc1 pairs at 5.38 Å and none of the Ni–Ni pairs at 6.22 Å", "energy_meV_per_magnetic_atom": 4.8}, {"order": "spins opposed in none of the Ni–Ni pairs at 4.72 Å and all at 6.22 Å (no moment on Sc)", "energy_meV_per_magnetic_atom": 42}]}, "structure": {"cell": {"a": 15.855, "b": 4.723, "c": 6.218, "beta": 108.36}, "sites": [["Sc", "4i", 0.0923, 0, 0.4451], ["Sc", "4i", 0.1669, 0, 0.9733], ["Sc", "4i", 0.3024, 0, 0.6875], ["Sc", "4i", 0.4696, 0, 0.2113], ["Ni", "2a", 0, 0, 0], ["Cu", "4i", 0.3175, 0, 0.2886]], "relaxed_in": "r²SCAN", "starting_structure": "a calculated one from the Alexandria database"}, "ground_state": {"method": "r²SCAN", "program": "dft", "energy_above_hull_meV_per_atom": 19}, "notes_on_the_results": {"notes": ["By their coarse meshes of k-points, the list's energies can be several meV off.", "The magnetic order is undecided, since the lowest states are too close to rank with confidence. One of them has opposed spins and no net moment, and the values are for another.", "This is the lowest state found from 15 collinear starts. The list's distances and energies, per Ni, are from rougher runs with fewer k-points, on the structure relaxed from parallel spins. With the two compared states relaxed and with the full k-points, the best other state lies 1.2 meV per Ni higher. Most of the moment lies outside the spheres of the atoms that count as magnetic, so these energies aren't couplings between those atoms' spins. The list leaves out further states, from +43 up."]}}